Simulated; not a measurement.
{"formula": "ScMg2In5", "space_group": "I4/mmm", "property": "Bader charges", "method": {"name": "r²SCAN, with Bader's analysis of the density", "program": "our DFT code", "known_error": "In our tests on over 100 crystals, our DFT code's and VASP's mean charges of an element differed by 0.01 e in the median, and by about 0.3 e at most, in perchlorates, where our DFT code's match a calculation with all the electrons."}, "notes": ["Sites are numbered by element in the order of the structure's list, and are given only where an element's atoms differ by 0.05 e or more.", "A Bader charge is not an oxidation state: in a salt it's usually smaller, and in an alloy it also counts how the atoms share the space.", "Our own script averages the atoms' charges, and gives any maximum of the density on a bond between two like atoms of a non-metal or metalloid to those atoms.", "Electrons between the atoms, as in an electride, count as an atom's unless the density has a maximum there."], "structure": {"cell": {"a": 7.64, "c": 6.384}, "sites": [["Sc", "2a", 0, 0, 0], ["Mg", "4c", 0, 0.5, 0], ["In", "2b", 0, 0, 0.5], ["In", "8f", 0.25, 0.25, 0.25]], "relaxed_in": "r²SCAN", "starting_structure": "a calculated one from the Alexandria database"}, "values": {"mean_charges_e": {"Sc": 1.39, "Mg": 1.36, "In": -0.82}, "charges_of_unlike_sites_e": {"In1": -0.26, "In2": -0.96}, "mean_basin_volumes_Å3": {"Sc": 13.6, "Mg": 8.9, "In": 31.0}}, "ground_state": {"method": "r²SCAN", "program": "our DFT code", "energy_above_hull_meV_per_atom": 68, "magnetic_order": "none"}, "run_times": {"this_property": ["Our DFT code, r²SCAN single point with Bader charges (8 atoms, 8×8×8 k-mesh): 17 s on 4 vCPUs (AMD EPYC)."]}}